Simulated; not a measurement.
{"fragment": "CH2", "formula": "CH2", "covered_by": "acac*, 5 in the cell, or 3.1 a nm²", "abbreviations": {"acac": "acetylacetonate, C5H7O2"}, "face": "Ir(111)", "about": "Part of a network of reactions for the thermal atomic layer deposition of Ir on itself. The slab was cut from the crystal at rev-vdW-DF2's lattice (a = 3.859 Å), and is 11.1 Å thick, with its lowest 67% of atoms held. In rev-vdW-DF2's tests of this slab with Cl, CO and an adatom, a finer k-mesh than the energies' moved an energy of adsorption by up to 0.02 eV (1.0%), a wider cell (where the site was the same) by 0.05 eV (2.3%), and more held layers by 0.06 eV (2.9%), where the percentages are of those energies' mean size.", "method": "Plane-wave PAW DFT in our DFT code. rev-vdW-DF2 made the structures and vibrations, from starts that learned potentials proposed, and r²SCAN+rVV10, optB88-vdW and RPBE are single points on those structures. optB88-vdW is close kin to rev-vdW-DF2, so their agreement shows little. RPBE has no dispersion, so it binds large fragments too weakly, to the slab and to each other. A star marks what is adsorbed. Energies are electronic, with no zero-point energy unless they say so. PET-MAD ran with D3 dispersion. The slab is Ir150, with its lowest 100 atoms held, in a cell of 1.61 nm² by 30 Å, with a dipole correction. Its k-mesh is 2×2 shifted for structures and 3×3 shifted for energies, which are extrapolated from a Gaussian smearing of 0.2 eV. Each energy had a search for lower electronic states. rev-vdW-DF2's also tested for a magnet, and the other methods have spin only where it found one. In a bond or a structure the slab's atoms are marked (s) and the layer's (l), and z is from the slab's highest atom under the layer alone. Atoms count as bonded within 1.22 times the sum of their covalent radii plus 0.1 Å, and hollows of different stacking aren't told apart. Wavenumbers are with the slab held still, so by the reduced mass the stretch of a bond to one of its atoms is too low, by up to about half where that atom is much the lighter. The layer is held still too, so the stretch of a heavy atom's bond to one of its light atoms can be several times too low. The layer's copies are spectators, and whatever the equation names is added to them. Every structure has that same count, which stay whole on the slab but are arranged anew, and its energy is taken against the layer alone, as its own search arranged it, which needn't be the lowest way. What is added can squeeze the spectators into the rest of a small cell, which can cost more than on a wide face at this coverage. Only a metal atom that is added, bare or in a complex, may bond to spectators, and not if one of its ligands is their like. Any other bond to one counts as another species, and so as another step. Whether such a layer would form, or last at a process's temperature, isn't tested here.", "the_layer_alone_in_rev-vdW-DF2": {"copies_by_their_bonds": {"C to 1 Ir; O to 1 Ir (×2)": 3, "C to 1 Ir (×2); O to 1 Ir (×2)": 2}}, "known_errors": ["Against 9 binding energies of H, O and small molecules on Ru, Rh and Ir, derived from measurements, the mean absolute error was 0.33 eV (29% of the mean size) in rev-vdW-DF2, 0.49 (43%) in r²SCAN+rVV10, 0.33 (29%) in optB88-vdW and 0.29 (25%) in RPBE. In rev-vdW-DF2, all of them were too strong. RPBE's error is mostly that of NH₃ and two alkanes, which it binds too weakly or not at all. In rev-vdW-DF2, 7 differences between them of over 0.2 eV (0.61 on average) were 25% off, and 100% had the right sign. So rev-vdW-DF2 missed our pass mark (0.2 eV and 25%, with differences under 50% off and 85% right in sign). Trends between faces are barely tested. No measured case had a halogen, a precursor or a large ligand, or was on Mo or a compound.", "That check is of clean faces. Among spectators only two values were checked, water's binding among O on Ru and CO's barrier to burning among O on Rh (with 0.44 of a layer, against the measured 0.5), and the mean absolute error was 0.18 eV (20% of the mean size) in rev-vdW-DF2, 0.33 (37%) in r²SCAN+rVV10, 0.18 (21%) in optB88-vdW and 0.27 (30%) in RPBE. These are too few for a pass.", "A lower arrangement may exist. A fragment that is no step's reactant has seldom had such a start.", "Of 161 random states and tops on covered faces, a search twice as long from another seed found one lower by over 0.1 eV for 29 (18%), by 1.12 eV at most, and only a higher one for 25. It found one for 1 of the 2 that had none.", "In 14 random cases with no spin in the narrower cells, VASP's r²SCAN+rVV10 gave the saddles' heights over their two ends within 0.008 eV of this program's on average (1.0% of their mean size), and 0.04 eV at worst."], "search": "The learned potential PET-MAD relaxed 73 starts, and then 32 changes to the lowest. Some were set aside, as a spectator broke up (23 starts); two spectators came within bonding distance (4 starts); it broke up (3 starts); it bonded to a spectator (2 starts). Another learned potential relaxed the lowest again. DFT relaxed 4 of the proposed structures.", "reaction": "CH4(g) → CH2* + H2(g)", "its_energy_eV": {"covered": {"rev-vdW-DF2": 0.98, "r²SCAN+rVV10": 0.88, "optB88-vdW": 1.07, "RPBE": 1.74, "range": "0.86 eV, 74% of their mean size (0.19 eV without RPBE)", "signs": "agree"}, "clean": {"rev-vdW-DF2": 0.65, "r²SCAN+rVV10": 0.64, "optB88-vdW": 0.69, "RPBE": 1.12}}, "rise_from_the_clean_face_eV": {"rev-vdW-DF2": 0.33, "r²SCAN+rVV10": 0.24, "optB88-vdW": 0.39, "RPBE": 0.62, "range": "0.38 eV, 96% of their mean size (0.15 eV without RPBE)", "signs": "agree"}, "in_rev-vdW-DF2": {"bonded": "C to 3 Ir; H to 1 Ir", "bonded_on_the_clean_face": "C to 2 Ir", "bonds_to_the_slab_Å": {"C1–Ir(s)": [2.02, 2.05, 2.21], "H3–Ir(s)": [1.79]}, "own_bonds_Å": {"C1–H2": 1.1, "C1–H3": 1.25}, "bader_charge_e": -0.28, "bader_charges_e": {"C1": -0.37, "H2": 0.08, "H3": 0.0}, "work_function_eV": {"the_layer_alone": 3.41, "with_it": 3.34}, "wavenumbers_cm-1": "270 469 536 618 662 833 1484 1802 2997", "to_the_nearest_spectators_Å": ["H2–H(l) 2.02", "H2–H(l) 2.21", "H3–H(l) 2.76"], "structure_Å": "C1 0.00 0.00 1.30; H2 0.19 0.35 2.33; H3 -0.11 -1.21 1.59; Ir(s) -0.16 -1.67 -0.14; Ir(s) -1.53 0.73 0.16; Ir(s) 1.28 0.68 -0.10; H(l) -1.11 1.28 3.58; H(l) 1.77 -1.05 2.98; H(l) -0.73 -3.48 3.03"}, "notes": ["Some of the clean face's values are from a cell of another width."], "doubts": ["Some of these results are doubtful; see the notes after them."], "notes_on_the_results": {"doubts": ["In rev-vdW-DF2 1 of 2 starts of CH2* on the clean face didn't stay as they were. The lowest of those became CH* + H*, 0.62 eV below the given state, which may be short-lived."]}, "run_times": ["a search for a fragment's layers with the learned potential PET-MAD (276 atoms): 7,503 s on 16 vCPUs (AMD EPYC).", "anneals by molecular dynamics, and relaxations with a learned potential, and not DFT (220 atoms): 168 s on one shared H100.", "relaxations with a learned potential, and not DFT, 2 runs (220 to 223 atoms): 5 s each on one shared H100.", "rev-vdW-DF2 relaxation of a slab in our DFT code, 9 runs (220 to 223 atoms): 342 to 1,323 s each on 16 vCPUs (AMD EPYC, Intel Xeon).", "a run of our DFT code that needed more memory (220 atoms): 724 s on 32 vCPUs (AMD EPYC).", "rev-vdW-DF2 single point on a slab in our DFT code, with a search for lower electronic states (220 atoms): 925 s on 60 vCPUs (Intel Xeon).", "a search for a fragment's poses with the learned potential PET-MAD (153 atoms): 314 s on 16 vCPUs (Intel Xeon).", "a search for a fragment's poses among spectators with the learned potential PET-MAD (223 atoms): 1,659 s on 16 vCPUs (AMD EPYC).", "rev-vdW-DF2 single point on a slab in our DFT code, with a search for lower electronic states, 3 runs (220 to 223 atoms): 791 to 3,268 s each on 32 vCPUs (AMD EPYC, Intel Xeon).", "r²SCAN+rVV10 single point on a slab in our DFT code, with a search for lower electronic states, 3 runs (220 to 223 atoms): 377 to 532 s each on 32 vCPUs (AMD EPYC).", "optB88-vdW single point on a slab in our DFT code, with a search for lower electronic states, 3 runs (220 to 223 atoms): 142 to 313 s each on 32 vCPUs (AMD EPYC, Intel Xeon).", "RPBE single point on a slab in our DFT code, with a search for lower electronic states, 3 runs (220 to 223 atoms): 114 to 159 s each on 32 vCPUs (AMD EPYC).", "rev-vdW-DF2 single point on a slab in our DFT code, with a search for lower electronic states, 2 runs (220 atoms): 170 to 176 s each on 16 vCPUs (AMD EPYC, Intel Xeon).", "rev-vdW-DF2 force constants of an adsorbate by finite differences in our DFT code (223 atoms): 2,115 s on 16 vCPUs (Intel Xeon)."]}